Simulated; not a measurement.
{"formula": "La3Ru3Ga", "space_group": "Cmcm", "property": "Mössbauer parameters", "of": {"nucleus": "99Ru"}, "method": {"name": "r²SCAN", "program": "dft", "known_error": "In our tests its isomer shifts missed 11 measured ones by 0.06 mm/s on average, of a range of 1.9."}, "notes": ["The parameters are for atoms at rest. Velocities are for the γ ray of 89.4 keV. The coupling is eQVzz, for the excited level's tabulated quadrupole moment Q of +231 mb (Stone, IAEA, INDC(NDS)-0833, 2021). A site's number counts its element's sites in the structure's order.", "The isomer shift is against Ru metal, from the density at the nucleus by a straight line that is fitted to the measured shifts of 11 sites. Four of those are complex ions, which we calculated in salts of our own choice. We haven't compared this nucleus's calculated couplings with measured ones.", "Where the asymmetry is near 1, the signs and Vzz's axis say little."], "values": {"sites": {"Ru1": {"isomer_shift_mm_per_s": 0.19, "quadrupole_coupling_mm_per_s": -0.13, "Vzz_1e21_V_per_m2": -1.62, "asymmetry": 0.67, "Vzz_axis": "along b"}, "Ru2": {"isomer_shift_mm_per_s": -0.13, "quadrupole_coupling_mm_per_s": 1.0, "Vzz_1e21_V_per_m2": 12.9, "asymmetry": 0.88, "Vzz_axis": "at 88° to its shortest bond (to Ga)"}}, "mean_isomer_shift_mm_per_s": -0.02}, "structure": {"cell": {"a": 4.149, "b": 11.241, "c": 13.442}, "sites": [["La", "4c", 0, 0.0271, 0.25], ["La", "8f", 0, 0.3016, 0.106], ["Ru", "4c", 0, 0.7323, 0.25], ["Ru", "8f", 0, 0.4107, 0.5841], ["Ga", "4a", 0, 0, 0]], "relaxed_in": "r²SCAN", "starting_structure": "a calculated one from the Alexandria database"}, "ground_state": {"method": "r²SCAN", "program": "dft", "energy_above_hull_meV_per_atom": 70, "magnetic_order": "none"}, "notes_on_the_results": {"notes": ["By Löwdin's projections, Ru1's d orbitals hold 7.51 electrons, and dxy + dx²−y² − (dxz + dyz)/2 − dz² is +0.06, with z along the axis of Vzz; Ru2's d orbitals hold 7.51 electrons, and dxy + dx²−y² − (dxz + dyz)/2 − dz² is −0.09, with z along the axis of Vzz. These counts move charge from anions to cations, so they compare only between sites with like neighbours, and to about 0.03 electron. A positive imbalance makes Vzz more positive, but uneven p orbitals, which aren't counted, often outweigh it."]}, "run_times": {"this_property": ["r²SCAN single point with electric field gradients, 2 runs (14 atoms): 20 s (324 k-points) and 41 s (648 k-points) on 16 vCPUs.", "r²SCAN single point (14 atoms, 324 k-points): 57 s on 16 vCPUs (Intel Xeon).", "Together these used 31 vCPU-minutes."]}}